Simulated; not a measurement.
{"formula": "CeNpSbN2", "space_group": "I4mm", "property": "relaxed structure and formation energy", "method": {"name": "r²SCAN", "program": "dft", "known_error": "On compounds of Pa to Cm in our tests, with or without rVV10, it missed over 50 measured formation enthalpies by 0.07 to 0.08 eV per atom and 147 volumes by 2.2% on average."}, "notes": ["A learned potential took the relaxation's first steps, and DFT finished it. No distortion of lower symmetry was looked for, except any that an order of spins or orbitals brings, so the crystal may be unstable against one.", "The values with spin–orbit coupling rest on a further run, with no atom moved and the spins started along c. All the others leave it out. With Pa to Cm we haven't tested the coupling's effect on the formation energy against measurement, and it can differ much between functionals and between programs.", "The hull is built from a list of measured and predicted phases of these elements, in the same method. Most of those were relaxed by a learned potential and then loosely by DFT, which in a few left the potential's cell as it was.", "In our tests the cohesive energies of Th to Cm missed by up to 1 eV per atom.", "The states at the Fermi level are averaged over about 0.1 eV.", "Our list of phases has no other structure of this formula, so none was compared.", "r²SCAN leaves the 4f electron of trivalent Ce at the Fermi level, which can make an insulator a metal. A partly filled 4f shell has several states in r²SCAN, and a calculation can end in one that is up to 0.1 eV per atom above the lowest.", "A partly filled 5f shell has several states in r²SCAN, and a calculation can end in one that is up to 0.1 eV per atom above the lowest, with another gap and another ranking of the magnetic orders. In our tests, r²SCAN's volumes for metals with moments on uranium, plutonium or americium ran from 6% too small to 15% too large.", "The moments on neptunium are the spins alone, without the orbital moment, which opposes the spin and is usually as large or larger. The real moments on neptunium, and their order, may be quite different, and in many such metals they vanish.", "Neptunium has no stable isotope, so this crystal is radioactive.", "DFT can miss strong correlation in the 5f bands of neptunium, so the real states at the Fermi level may be quite different.", "r²SCAN can give a metal moments that are too large, or that the real one lacks, and can choose the wrong order."], "caution": "Some of these results are doubtful; see the notes after them.", "structure": {"cell": {"a": 3.912, "c": 13.087}, "sites": [["Ce", "2a", 0, 0, 0], ["Np", "2a", 0, 0, 0.3277], ["Sb", "2a", 0, 0, 0.6657], ["N", "4b", 0, 0.5, 0.4083]], "relaxed_in": "r²SCAN", "before_relaxation": {"source": "a calculated one from the Alexandria database", "left_out_as_compressed": true, "compared_with": "the relaxed cell, which is over 3% larger"}}, "values": {"formation_energy_eV_per_atom": -1.445, "energy_above_hull_meV_per_atom": 2, "cohesive_energy_eV_per_atom": 5.54, "band_gap_eV": 0.0, "states_at_fermi_level_per_eV_per_atom": 0.62, "unenhanced_sommerfeld_coefficient_mJ_per_K2_per_mol_of_atoms": 1.46, "density_g_per_cm3": 8.74, "volume_Å3_per_atom": 20.02, "magnetic_order": "ferromagnetic", "kind_of_order_is_decided_in_this_method": false, "net_moment_μB_per_formula_unit": 2.73, "formation_energy_with_spin_orbit_eV_per_atom": -1.468, "band_gap_with_spin_orbit_eV": 0.0, "states_at_fermi_level_with_spin_orbit_per_eV_per_atom": 0.72, "dimensions_of_bonding": 3, "is_polar": true, "nearest_neighbours_Å": {"Np–N": 2.22, "Ce–N": 2.29, "Np–Sb": 3.48}, "neighbours": {"Ce": "4 N at 2.29 Å, 4 Sb at 3.51 Å, 4 Np at 3.57 Å and 4 Ce at 3.91 Å", "Np": "4 N at 2.22 Å, 4 Sb at 3.48 Å and 4 Ce at 3.57 Å", "Sb": "4 Np at 3.48 Å and 4 Ce at 3.51 Å", "N": "2 Np at 2.22 Å and 2 Ce at 2.29 Å"}, "shortest_distances_of_other_pairs_Å": {"Np–Np": 3.91, "Sb–Sb": 3.91}, "lowest_mixture_of_other_formulas": [{"formula": "Ce2SbN2", "space_group": "I4/mmm", "share_of_atoms": 0.5, "formation_energy_eV_per_atom": -1.498, "structure_is_by_analogy": true}, {"formula": "Np2SbN2", "space_group": "I4/mmm", "share_of_atoms": 0.5, "formation_energy_eV_per_atom": -1.398, "structure_is_by_analogy": true}], "energy_above_that_mixture_meV_per_atom": 2}, "notes_on_the_results": {"notes": ["Opposed spins lay about as low or lower in the rougher runs, and that order may not have been relaxed in the structure by which parallel spins then gained, so the kind of order isn't decided.", "Through its 4 N, Ce shares edges with 4 Np, and corners with 4 Ce (Ce–N–Ce 117°). Through its 4 N, Np shares edges with 4 Ce, and corners with 4 Np (Np–N–Np 123°). That count leaves out Sb.", "The formation energy is relative to fcc Ce, α-Np, rhombohedral Sb and N₂ molecules.", "The relaxed crystal is itself among the listed phases, one from Alexandria.", "A distortion to a lower symmetry strains the crystal by up to 0.7% and shifts atoms by up to 0.03 Å, which is averaged out in the structure that is given. Before that averaging, half of Np has 4 N (3 at 2.23 and 1 at 2.24 Å) and half has 4 N (1 at 2.20 and 3 at 2.22 Å)."]}, "run_times": {"relaxation_and_ground_state": ["The learned potential PET-OMat, first guess at the structure, which DFT may not use (5 atoms): 16 s on 4 vCPUs (Intel Xeon).", "r²SCAN single point, 13 runs: from 34 s (5 atoms, 512 k-points, light settings) to 2.6 min (10 atoms, 256 k-points, spin-polarised, light settings) on 4 vCPUs (Intel Xeon), summing to 19 min.", "r²SCAN single point, 6 runs (spin-polarised): from 51 s (10 atoms, 288 k-points, light settings) to 16 min (10 atoms, 540 k-points) on 16 vCPUs, summing to 50 min.", "r²SCAN relaxation (5 atoms, 400 k-points, spin-polarised, 7 steps): 3.9 min on 4 vCPUs (Intel Xeon).", "r²SCAN relaxation, 6 runs (spin-polarised): from 81 s (5 atoms, 972 k-points, 5 steps) to 34 min (20 atoms, 300 k-points, 6 steps) on 16 vCPUs, summing to 65 min.", "r²SCAN relaxation, 2 runs (20 atoms, spin-polarised): 98 min (120 k-points, 16 steps) and 1.8 h (300 k-points, 7 steps) on 32 vCPUs (Intel Xeon).", "r²SCAN relaxation, with its SCF unconverged, 2 runs (20 atoms, spin-polarised): 8.1 min (120 k-points) and 30 min (300 k-points) on 16 vCPUs (Intel Xeon).", "r²SCAN single point with band energies, 2 runs (10 atoms, 540 k-points, bands at 320 k-points, spin-polarised): 6.2 to 6.4 min each on 16 vCPUs (AMD EPYC).", "r²SCAN single point with density of states (10 atoms, 108 k-points, 864-point k-mesh for the density of states, spin-polarised): 4.0 min on 16 vCPUs (Intel Xeon).", "r²SCAN+SOC single point with density of states (10 atoms, 108 k-points, 864-point k-mesh for the density of states): 23 min on 16 vCPUs (AMD EPYC).", "Together these used 161 vCPU-hours."]}}